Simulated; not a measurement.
{"formula": "Cu2MgSnTe4", "space_group": "I-4", "property": "point defect", "of": {"defect": "F on Te's site"}, "method": {"name": "r²SCAN+rVV10 supercell at one k-point, searched from several starting structures in PBEsol, corrected for its size, and set against HSE06's band edges", "program": "VASP 6.6.1, with our DFT code for the band edges and the permittivity, and pydefect 0.10.1 for the correction"}, "notes": ["Charges from +1 to −1 were calculated, in a supercell of 48 atoms whose images lie 11.6 Å apart. There, at one mean-value k-point, away from Γ, VASP relaxed eleven defect structures with PBEsol, and then, with r²SCAN+rVV10, the best at each charge that the defect held. A relaxation stops, often at its first step in the second functional, once it is predicted to gain under 4 meV more in the first or 8 meV in the second, and that gain is counted. One that runs out of steps may have up to 50 meV left. The size correction (after Kumagai and Oba) uses a static permittivity of 11.8 to 12.0 by axis, from our DFT code's perturbation theory with r²SCAN. That functional gives this crystal a direct gap of only 0.30 eV, so the permittivity is a rough one, from a coarse k-mesh that avoids the points of high symmetry.", "F₂ is taken as no richer than at 1000 K and 1 bar, and all else is at 0 K.", "Only the nearest neighbours are listed, so longer bonds may be left out.", "The remaining notes are on the crystal's structure and ground state.", "The ground state's two gaps alone don't show whether spin–orbit coupling has inverted the bands.", "r²SCAN+rVV10 puts Cu's and Ag's filled d levels too high, so such a compound's gap is typically 0.6 to 1.1 eV too narrow, and can close.", "With spin–orbit coupling a gap in r²SCAN+rVV10 is usually too narrow, unless the bands are inverted, so it needn't be nearer the real one than the gap without."], "caution": "Some of these results are doubtful; see the notes after them.", "values": {"host_band_gap_eV": 0.71, "stable_charges": [1, -1], "further_charges_may_be_stable": true, "transition_levels": [{"charges": "+1/-1", "above_valence_band_eV": 0.3, "below_conduction_band_eV": 0.42}], "formation_energy_with_fermi_level_at_valence_band_top_eV": {"+1": 2.08, "0": 2.43, "-1": 2.67}, "formation_energy_with_fermi_level_in_mid_gap_eV": 2.31, "growth_for_these_energies": {"favours_the_defect": "most", "chemical_potentials_from_elements_at_0_K_eV": {"F": -4.89, "Te": -0.22}, "in_equilibrium_with": ["the phases into which the crystal would decompose, in its place", "elemental Cu", "solid MgTe from the Materials Project", "solid SnTe from the Materials Project", "solid Cu₅Sn₂Te₇ from the Materials Project", "solid MgF₂ from the Materials Project"]}, "capture_of_a_carrier": {"charge_before": 1, "captures": "electron", "zero_phonon_line_eV": 0.36, "relaxation_energy_eV": 0.4, "mean_phonon_energy_meV": 17, "huang_rhys_factor": 23.8, "classical_barrier_to_nonradiative_capture_eV": 0.0, "emission_peak_if_radiative_eV": null, "emission_width_at_300_K_eV": null}}, "structure": {"cell": {"a": 6.178, "c": 12.358}, "sites": [["Cu", "2a", 0, 0, 0], ["Cu", "2c", 0, 0.5, 0.25], ["Mg", "2b", 0, 0, 0.5], ["Sn", "2d", 0, 0.5, 0.75], ["Te", "8g", 0.2196, 0.2509, 0.1233]], "relaxed_in": "r²SCAN+rVV10", "starting_structure": "a calculated one from the Open Quantum Materials Database"}, "ground_state": {"method": "r²SCAN+rVV10", "program": "our DFT code", "energy_above_hull_meV_per_atom": 30, "magnetic_order": "none"}, "notes_on_the_results": {"notes": ["Aligned by the mean electrostatic potential, HSE06's valence-band top lies 0.41 eV below r²SCAN+rVV10's, and its conduction-band bottom 0.09 eV above r²SCAN+rVV10's, whose gap is 0.21 eV with the supercell's settings. These values leave out spin–orbit coupling, which narrows the ground state's gap by 0.15 eV. Unless it is said below, a deep level stays put while those edges move, so its depth changes by that edge's shift.", "The level (+1/−1) takes more than one electron at once, but there the charge 0 lies 0.06 eV higher, so near that a negative U isn't shown.", "At a charge of +1, it has 1 Mg at 1.91 Å and 1 Sn at 2.18 Å, where Te had 2 Cu at 2.57 Å, 1 Mg at 2.77 Å and 1 Sn at 2.80 Å (of which 2 Cu are now 3.79 to 4.10 Å away), and lies 1.2 Å off the site, and 2 Cu atoms have moved 0.6 to 0.7 Å away from the defect's site. At a charge of −1, it has 1 Mg at 1.84 Å and 1 Cu at 2.13 Å, where Te had 2 Cu at 2.57 Å, 1 Mg at 2.77 Å and 1 Sn at 2.80 Å (of which 1 Cu is now 3.89 Å away and 1 Sn is now 3.08 Å away), and lies 1.1 Å off the site.", "These energies put the crystal 30 meV per atom above its competing phases of other formulas, so it is taken as level with them, which narrows the chemical potentials' range or fixes them.", "At a charge of +1 the defect can capture an electron from the conduction-band bottom, which frees 0.36 eV. The atoms then move, by 7.5 amu^½ Å in mass-weighted distance, and give 0.40 eV to phonons, which is more than that, so it gives off no light. By the forces that set off that motion, the phonons' mean energy is 17 meV, and so the Huang–Rhys factor is 24. The two states' parabolas cross 0.00 eV up, which is the classical barrier to capture without light. Any error in HSE06's gap passes into these energies. This capture is at the level (+1/0), 0.35 eV above the valence-band top and 0.36 eV below the conduction-band bottom. That isn't among the levels above, since the state at a charge of 0 misses being stable by 0.06 eV where it comes nearest. In that state, with one unpaired electron and 58% of the atoms' spin on two Te, one Sn and one Cu, it has 1 Mg at 1.85 Å and 1 Sn at 2.28 Å, where Te had 2 Cu at 2.57 Å, 1 Mg at 2.77 Å and 1 Sn at 2.80 Å (of which 2 Cu are now 3.72 to 3.87 Å away), and lies 1.0 Å off the site. Stiff modes rule the phonons' mean energy, so the Huang–Rhys factor is a lower bound. In our tests in GaN, this method's emission peaks were 0.15 to 0.9 eV too low."], "on_the_method": {"known_error": "Twenty donors' levels were 0.15 eV from measured ones on average, but the seven deeper than 0.1 eV were 0.4 off and the worst 1.4; formation energies were 0.5 eV off for Schottky and Frenkel pairs, nearly all in halides, and a like calculation of neutral oxygen vacancies was 0.8 eV off."}}, "run_times": {"this_property": ["Our DFT code, r²SCAN single point, 2 runs (8 atoms): 8 s (36 k-points) and 13 s (144 k-points) on 4 vCPUs (AMD EPYC).", "Our DFT code, r²SCAN single point with band energies, 3 runs (8 atoms, 5×5×5 k-mesh): from 11 s (bands at 3 k-points) to 29 s (bands at 80 k-points) on 4 vCPUs (AMD EPYC), summing to 53 s.", "Our DFT code, HSE06 single point with band energies, 2 runs (8 atoms, 75 k-points): 70 s (bands at 3 k-points) and 91 s (bands at 2 k-points) on 16 vCPUs.", "Our DFT code, HSE06 single point (8 atoms, 75 k-points): 54 s on 16 vCPUs (Intel Xeon).", "Our DFT code, r²SCAN single point with band energies (8 atoms, 75 k-points, bands at 4 k-points): 14 s on 4 vCPUs (Intel Xeon).", "Our DFT code, r²SCAN DFPT permittivity and Born charges with their ground state (8 atoms, 32 k-points): 14 min on 4 vCPUs (Intel Xeon).", "Our DFT code, r²SCAN DFPT Γ-point phonons with their ground state (8 atoms, 32 k-points): 14 min on 16 vCPUs (Intel Xeon).", "pydefect, finite-size charge corrections, 11 runs: 2 s each on 4 vCPUs, summing to 22 s.", "Its runs, timed or not, include those on the perfect crystal, and any on an element, but not those behind its hull of competing phases."]}}